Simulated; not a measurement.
{"formula": "Pd8PtIn2", "space_group": "C2/m", "property": "orbital make-up of the electronic states", "method": {"name": "r²SCAN, with Löwdin's projections of the states", "program": "our DFT code", "known_error": "In our tests on 61 crystals, our DFT code and VASP agreed within 0.05 eV on a centre and 1 point on a share nine times in ten, but another choice of orbitals often changes a share by 10 to 60% of itself, and typically moves a centre by 0.1 eV, or by 0.3 for an early metal's d and 0.7 for a metal's p."}, "notes": ["Our DFT code projects the states on free atoms' orbitals, made orthogonal by Löwdin's method, and our own script averages over energy, so counts and shares are approximate.", "A shell's centre is the mean energy of the middle 80% of its filled states, over all its element's atoms, and its marks are the means around their 10% and 90% points. Its count includes its share of the bonds, so a formally empty shell has one too.", "Energies are from the Fermi level, and states are counted down to −12 eV, or −17 for In 5s and In 5p. A shell may have gaps between its marks, so its centre is a mean and needn't be a level. Weight in a distant band can pull a mark far out, and the centre too.", "Densities of states are of both spins, and are converged to about 5%, except beside narrow peaks and in dips. Those at the Fermi level are averaged over about 0.1 eV, so beside a steep edge they take in its tail.", "The rest of the states lies in shells that aren't named, such as most elements' outer s, or in no orbital, as between the atoms. Most metals' empty p shells aren't projected on, so their neighbours' counts and shares take in part of that weight.", "These states are calculated without spin–orbit coupling, which would split In 5p and Pt 5d."], "structure": {"cell": {"a": 14.145, "b": 4.053, "c": 6.34, "beta": 107.4}, "sites": [["Pd", "4i", 0.0937, 0, 0.4514], ["Pd", "4i", 0.1752, 0, 0.9103], ["Pd", "4i", 0.3582, 0, 0.8097], ["Pd", "4i", 0.4603, 0, 0.2695], ["Pt", "2a", 0, 0, 0], ["In", "4i", 0.2803, 0, 0.343]], "relaxed_in": "r²SCAN", "starting_structure": "a calculated one from the Alexandria database"}, "values": {"filled_shells": {"Pd 4d": {"electrons_per_atom": 9.3, "centre_eV": -2.53, "lower_mark_eV": -4.5, "upper_mark_eV": -0.7}, "Pt 5d": {"electrons_per_atom": 9.0, "centre_eV": -2.64, "lower_mark_eV": -4.7, "upper_mark_eV": -0.4}, "In 5s": {"electrons_per_atom": 1.0, "centre_eV": -6.42, "lower_mark_eV": -8.4, "upper_mark_eV": -2.1}, "In 5p": {"electrons_per_atom": 1.9, "centre_eV": -3.74, "lower_mark_eV": -6.5, "upper_mark_eV": -1.1}}, "states_at_the_fermi_level_per_eV_per_atom": 0.61, "mean_states_per_eV_per_atom_in_ranges_from_the_fermi_level": {"−1.5 to 0 eV": 1.48, "−0.3 to 0 eV": 1.04, "0 to 0.3 eV": 0.47, "0 to 1.5 eV": 0.35}, "shares_at_the_fermi_level_percent": {"Pd 4d": 66, "Pt 5d": 19, "In 5p": 6, "In 5s": 2, "the rest": 8}, "states_at_the_fermi_level_per_eV_per_atom_of_its_element": {"Pd 4d": 0.55, "Pt 5d": 1.26, "In 5s": 0.054, "In 5p": 0.19}}, "ground_state": {"method": "r²SCAN", "program": "our DFT code", "energy_above_hull_meV_per_atom": 50, "magnetic_order": "none"}, "notes_on_the_results": {"notes": ["Within 1.5 eV of the Fermi level the density of states, per eV and atom and averaged over about 0.1 eV, is highest (1.86) at −1.45 eV. Within 1.5 eV of the Fermi level it is lowest (0.30) at +1.30 eV."]}, "run_times": {"this_property": ["Our DFT code, r²SCAN single point with density of states (11 atoms, 486 k-points, 3,179-point k-mesh for the density of states): 70 s on 16 vCPUs (AMD EPYC)."]}}